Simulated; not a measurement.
{"formula": "AgHg3F7", "space_group": "C2/m", "property": "spin–orbit splittings at the band edges", "method": {"name": "r²SCAN with spin–orbit coupling", "program": "dft", "known_error": "In our tests on 11 semiconductors with no atom heavier than tellurium, r²SCAN's split-off energies were typically 5% under the measured ones (in Carrier and Wei, arXiv:cond-mat/0403409), while its gaps are usually too narrow, and its spin splittings have had only one test against measurement (Sakano et al., arXiv:1205.3005)."}, "notes": ["The bands, and so the gap, were made self-consistent with spin–orbit coupling, with no atom moved.", "The crystal has an inversion, which with time reversal keeps every level twofold, so no band's spins are split.", "Coordinates of k are in the reciprocal axes of the conventional cell.", "The remaining notes are on the crystal's structure and ground state.", "r²SCAN puts Cu's and Ag's filled d levels too high, so such a compound's gap is typically 1 to 2 eV too narrow, and can close."], "structure": {"cell": {"a": 7.677, "b": 8.192, "c": 6.447, "beta": 121.92}, "sites": [["Ag", "2a", 0, 0, 0], ["Hg", "2b", 0, 0.5, 0], ["Hg", "4h", 0, 0.2701, 0.5], ["F", "2c", 0, 0, 0.5], ["F", "4i", 0.3545, 0, 0.2427], ["F", "8j", 0.1384, 0.2751, 0.2457]], "relaxed_in": "r²SCAN", "starting_structure": "a calculated one from the Alexandria database"}, "values": {"r²SCAN_gap_without_the_coupling_eV": 0.25, "r²SCAN_gap_with_the_coupling_eV": 0.2, "valence_top_at": "zone-boundary point k = (0, 0, 0.5)", "conduction_bottom_at": "Γ", "valence_spin_splitting_meV": 0, "valence_spin_splitting_coefficient_α_eV_Å": 0, "conduction_spin_splitting_meV": 0, "conduction_spin_splitting_coefficient_α_eV_Å": 0}, "ground_state": {"method": "r²SCAN", "program": "dft", "energy_above_hull_meV_per_atom": 51, "magnetic_order": "none"}, "notes_on_the_results": {"notes": ["Without the coupling, neither edge is a threefold level that lies clear of the other bands, so no split-off energy is given."]}, "run_times": {"this_property": ["r²SCAN+SOC single point with band energies (11 atoms, 100 k-points, with a search for the band edges over many further k-points): 17 s on 16 vCPUs (Intel Xeon)."]}}